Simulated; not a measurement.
{"formula": "PtSc7Cl12", "space_group": "R-3", "property": "refractive index and optical absorption", "method": {"name": "r²SCAN by independent particles, moved to HSE06's gap, without excitons, local fields, phonons or spin–orbit coupling", "program": "dft", "known_error": "We have no test on magnets, and in our tests on 54 other crystals with direct gaps over 1.2 eV, it missed the refractive index measured below the gap by 3% on average."}, "notes": ["The onsets share the error of HSE06's gap. We have no test on such magnets, and in our tests on 44 magnetic insulators of 3d metals HSE06 missed the measured gap by 0.7 eV on average.", "Coordinates of k are in the reciprocal axes of the conventional cell.", "The remaining notes are on the crystal's structure and ground state.", "r²SCAN can choose the wrong magnetic order, or give one to a crystal that really has none."], "caution": "Some of these results are doubtful; see the notes after them.", "structure": {"cell": {"a": 13.426, "c": 9.17}, "sites": [["Pt", "3a", 0, 0, 0], ["Sc", "3b", 0, 0, 0.5], ["Sc", "18f", 0.045, 0.1713, 0.8418], ["Cl", "18f", 0.0238, 0.5841, 0.6578], ["Cl", "18f", 0.048, 0.175, 0.3373]], "relaxed_in": "r²SCAN", "starting_structure": "a guess, made by putting other elements into another crystal's structure, and relaxing or resizing it with learned potentials"}, "values": {"refractive_index_at_long_wavelengths": 2.53, "electronic_permittivity": 6.39, "refractive_index_at_589_nm": 2.44, "refractive_index_at_589_nm_by_polarisation": {"across c": 2.85, "along c": 1.63}, "birefringence_at_long_wavelengths": 0.139, "birefringence_at_589_nm": 1.217, "abbe_number": null, "onset_of_direct_absorption_at_1_per_μm_eV": 1.28, "onset_above_band_gap_eV": 0.09, "onset_of_direct_absorption_at_10_per_μm_eV": 1.31, "direct_absorption_at_589_nm_per_μm": 14, "efficiency_of_an_ideal_solar_cell_0.5_μm_thick_by_direct_absorption_percent": 25.4}, "ground_state": {"method": "r²SCAN", "program": "dft", "energy_above_hull_meV_per_atom": 0, "magnetic_order": "ferromagnetic", "kind_of_order_is_decided_in_this_method": false}, "notes_on_the_results": {"notes": ["Every transition is moved up by 0.91 eV, which makes the least direct gap 1.28 eV, as in HSE06. The band gap in HSE06 is 1.19 eV, and without phonons nothing is absorbed between the two.", "The transition across r²SCAN's least direct gap, at the zone-boundary point k = (0.5, 0.5, 0), is forbidden or nearly so: its Kane energy 2|p|²/m is under 0.01 eV. The first transition at that point whose mean Kane energy is 1 eV or more lies 2.08 eV higher. But absorption is strong just above that gap, so the transition across the least direct gap doesn't describe the edge.", "Up to 8 eV, the mean ε₂, smoothed by 0.1 eV, has 6 peaks, of which the lowest in energy and the most prominent are 1.9 at 1.3 eV, 6.4 at 1.8 eV, 8.2 at 3.4 eV and 6.1 at 6.9 eV.", "Light of 589 nm lies above the direct gap, so the index there is the real part of a complex one, which we haven't tested and which can change fast with the wavelength. The mean index doesn't rise from 656 nm to 486, where it is 2.53 and 2.24, so it has no Abbe number.", "The mean indices, the absorption, its onsets and the efficiency are from n and k averaged over the three principal polarisations, whose permittivities are the eigenvalues of the complex tensor. The electronic permittivity is the mean of those eigenvalues in the static limit, and so needn't be the mean index squared. At 589 nm the three polarisations have indices of 1.63, 2.85 and 2.85, and coefficients 4πk/λ of 22, 11 and 11 per μm. Where the polarisations differ much, a real film or powder can be far from their mean, depending on its grains' size and orientation.", "Sunlight (AM1.5G) offers 40.7 mA/cm² above the band gap of 1.19 eV, of which a film 500 nm thick on a mirror, with no reflection at its front, absorbs 31.1 by direct transitions. With only the radiative loss of a perfect absorber with that gap, a film's efficiency would be 25.4%. That is as uncertain as the absorption near the edge.", "The shift exceeds the gap that it corrects, so the strength of the absorption near the edge is uncertain. Where that absorption is strong, the index is uncertain too, even at long wavelengths. In a magnet one shift for all transitions is crude, and those within an ion's own shell, which colour many such crystals, are missing. If p, d or f levels of Pt form a band edge, spin–orbit coupling mixes them, which can brighten a weak or forbidden transition, though not one that parity forbids.", "The remaining notes are on the crystal's structure and ground state.", "The magnetic order is undecided, since the lowest states are too close to rank with confidence. The spins lie 8.3 Å or more apart and hardly couple, so they would be paramagnetic at all but the lowest temperatures.", "Without a U, the gap in r²SCAN of a compound with moments on an open d shell can be several times too narrow."]}, "run_times": {"this_property": ["HSE06 single point with band energies (20 atoms, 3×3×3 k-mesh, bands at 3 k-points, spin-polarised): 81 s on 16 vCPUs (Intel Xeon).", "r²SCAN single point with independent-particle optics (20 atoms, 128 k-points, 218 bands, k·p interpolation between the k-points, spin-polarised): 2.1 min on 16 vCPUs (Intel Xeon).", "r²SCAN single point with independent-particle optics (20 atoms, 128 k-points, 1 k-point for the optics, 65 empty bands, spin-polarised): 79 s on 16 vCPUs (Intel Xeon).", "Together these used 77 vCPU-minutes."]}}